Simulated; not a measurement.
{"formula": "Cs2NaYCl6", "space_group": "Fm-3m", "property": "large polarons", "method": {"name": "r²SCAN+rVV10, by Fröhlich's model and Feynman's solution of it, from the band masses, the Born charges and the vibrations at Γ, with the response to a field in r²SCAN", "program": "dft", "known_error": "In our tests on six simple semiconductors and halides, the electrons' coupling lay within 20% of the value that follows from measurements in five (listed by Devreese, arXiv:cond-mat/0004497) and was half of it in CuCl (whose measured phonon we took from memory), and holes, edges of d or f bands and compounds of Pb, Bi or Po weren't tested."}, "notes": ["Masses are in electron masses, at the polar phonons' energy from each band edge, and α is the Fröhlich coupling. The model leaves out short-range forces, which can trap a carrier whatever its α.", "The remaining notes are on the crystal's structure and ground state.", "The gap of a halide in r²SCAN+rVV10 is typically 25 to 35% too narrow, by our tests."], "caution": "Some of these results are doubtful; see the notes after them.", "structure": {"cell": {"a": 10.64}, "sites": [["Cs", "8c", 0.25, 0.25, 0.25], ["Na", "4a", 0, 0, 0], ["Y", "4b", 0.5, 0.5, 0.5], ["Cl", "24e", 0.254, 0, 0]], "relaxed_in": "r²SCAN+rVV10", "starting_structure": "a measured one from the Crystallography Open Database"}, "values": {"electron_frohlich_coupling": 7.78, "electron_polaron_binding_meV": null, "electron_polaron_mass_m_e": null, "hole_frohlich_coupling": 9.76, "hole_polaron_binding_meV": null, "hole_polaron_mass_m_e": null, "mean_longitudinal_polar_phonon_meV": 21}, "ground_state": {"method": "r²SCAN+rVV10", "program": "dft", "energy_above_hull_meV_per_atom": 0, "magnetic_order": "none"}, "notes_on_the_results": {"notes": ["ε∞ is 2.70 and ε₀ is 7.33, and 1/ε∞ − 1/ε₀, as a mean over directions, is 0.234. The longitudinal polar modes that screen most lie between 8 and 39 meV. One mean stands for them only roughly.", "Electrons, at Γ: the conductivity mass is 1.5, and α uses ⟨√m⟩² = 1.6, over 3 bands. Summed over the polar modes, α is 7.78, and with a mean phonon of 21 meV the length √(ħ/2mω) is 10.8 Å. The polaron is bound by 195 meV, and its mass is 50. The bands' mixing, which is left out, would make the polaron heavier. By direction and band, the masses run from about 1.0 to 4.7 or more, so one mass stands for them only roughly. The polaron's binding and mass count as no value, since so strongly coupled a carrier may well trap itself and hop, which a large polaron's model doesn't describe.", "Holes, at Γ: the conductivity mass is 2.1, and α uses ⟨√m⟩² = 2.5, over 3 bands. Summed over the polar modes, α is 9.76, and with a mean phonon of 21 meV the length √(ħ/2mω) is 8.6 Å. The polaron is bound by 272 meV, and its mass is 310. The bands' mixing, which is left out, would make the polaron heavier. By direction and band, the masses run from about 1.2 to 25 or more, so one mass stands for them only roughly. The polaron's binding and mass count as no value, since so strongly coupled a carrier may well trap itself and hop, which a large polaron's model doesn't describe."]}, "run_times": {"this_property": ["r²SCAN+rVV10 finite-difference Γ-point phonons with their ground state (10 atoms, 3×3×3 k-mesh): 15 s on 16 vCPUs (AMD EPYC).", "r²SCAN DFPT permittivity and Born charges with their ground state (10 atoms, 3×3×3 k-mesh, further k-points of its own for the field's response): 16 s on 4 vCPUs (AMD EPYC).", "r²SCAN+rVV10 single point with band energies (10 atoms, 3×3×3 k-mesh, bands at 49 k-points): 11 s on 4 vCPUs (AMD EPYC).", "Together these used 5.8 vCPU-minutes."]}}